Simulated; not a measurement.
{"formula": "GeNb2O6", "space_group": "Cc", "property": "Seebeck coefficient against doping and temperature", "of": {"carriers": "electrons"}, "method": {"name": "Boltzmann equation at a constant relaxation time, on HSE06's bands with spin–orbit coupling, as our own script fitted them to its levels and r²SCAN's", "program": "The DFT code and BoltzTraP2 26.3.1", "known_error": "In our only tests with gaps over 1 eV in r²SCAN, on three oxides and TiCoSb, whose gaps reach 2.2 eV, it fell short of all 14 measured coefficients, typically by a third. Our checks add no k-points between the lines that a note describes, so a value can occasionally be off by several times what they show, above all where many bands cross near an edge, as in a supercell."}, "notes": ["Each mass is that of one parabolic band with as many electrons and the same conductivity or Seebeck coefficient.", "The values without an axis are for grains of all orientations side by side. In so low a symmetry the axes are the conductivity's principal ones, which are found anew at each doping and temperature.", "While one sign of carrier conducts, the coefficient depends on how the relaxation time changes with energy, and not on its length. The second set of values has scattering in proportion to the density of states, which in doped crystals missed measurements by more, nearly always falling short, and sometimes had the wrong sign.", "Doping only moves the Fermi level in the static crystal's bands, which is crude at 10²¹ per cm³. Phonon drag and polarons are left out, and whether the crystal can be so doped or so heated isn't calculated.", "The remaining notes are on the crystal's structure and ground state.", "The gap in r²SCAN is typically 20 to 30% too narrow, by our tests."], "caution": "Some of these results are doubtful; see the notes after them.", "structure": {"cell": {"a": 16.862, "b": 4.876, "c": 5.574, "beta": 89.99}, "sites": [["Ge", "4a", 0, 0.1895, 0], ["Nb", "4a", 0.1627, 0.2457, 0.3805], ["Nb", "4a", 0.3255, 0.2567, 0.0232], ["O", "4a", 0.0599, 0.077, 0.2946], ["O", "4a", 0.1321, 0.4588, 0.6309], ["O", "4a", 0.2083, 0.0612, 0.0457], ["O", "4a", 0.2713, 0.4371, 0.3423], ["O", "4a", 0.3483, 0.0415, 0.7598], ["O", "4a", 0.4213, 0.4253, 0.0756]], "relaxed_in": "r²SCAN", "starting_structure": "a guess, made by putting other elements into another crystal's structure, and relaxing or resizing it with learned potentials"}, "values": {"net_doping_per_cm3": [1e+18, 1e+19, 1e+20, 1e+21], "seebeck_coefficient_microvolt_per_K": {"300 K": [-704, -506, -311, -127], "600 K": [-765, -566, -368, -169], "900 K": [-795, -596, -398, -199]}, "seebeck_coefficient_with_scattering_by_density_of_states_microvolt_per_K": {"300 K": [-637, -440, -250, -107], "600 K": [-739, -541, -344, -157], "900 K": [-780, -582, -384, -189]}, "seebeck_coefficient_by_axis_microvolt_per_K": {"best conducting": {"300 K": [-702, -504, -308, -125], "600 K": [-763, -564, -366, -168], "900 K": [-790, -592, -393, -193]}, "second": {"300 K": [-721, -523, -328, -140], "600 K": [-777, -578, -380, -179], "900 K": [-804, -606, -407, -207]}, "third": {"300 K": [-670, -472, -276, -88], "600 K": [-729, -531, -332, -135], "900 K": [-773, -575, -377, -184]}}, "conductivity_over_relaxation_time_1e18_per_ohm_m_s": {"300 K": [0.011, 0.11, 1.0, 9.2], "600 K": [0.0082, 0.082, 0.82, 7.5], "900 K": [0.0068, 0.068, 0.67, 6.2]}, "conductivity_over_relaxation_time_by_axis_1e18_per_ohm_m_s": {"best conducting": {"300 K": [0.015, 0.15, 1.5, 13], "600 K": [0.012, 0.12, 1.2, 11], "900 K": [0.0095, 0.095, 0.94, 8.7]}, "second": {"300 K": [0.012, 0.12, 1.1, 11], "600 K": [0.01, 0.1, 1.0, 9.7], "900 K": [0.0088, 0.088, 0.87, 8.3]}, "third": {"300 K": [0.0049, 0.049, 0.47, 3.3], "600 K": [0.0028, 0.028, 0.28, 2.2], "900 K": [0.002, 0.02, 0.2, 1.7]}}, "fermi_level_above_the_conduction_band_bottom_eV": {"300 K": [-0.15, -0.08, -0.02, 0.06], "600 K": [-0.35, -0.23, -0.11, 0.02], "900 K": [-0.57, -0.39, -0.21, -0.02]}, "conductivity_mass_in_electron_masses": {"300 K": [2.7, 2.7, 2.7, 3.1], "600 K": [3.4, 3.4, 3.5, 3.8], "900 K": [4.2, 4.2, 4.2, 4.5]}, "seebeck_mass_in_electron_masses": {"300 K": [5.1, 5.1, 5.1, 4.9], "600 K": [4.1, 4.1, 4.0, 3.7], "900 K": [3.4, 3.4, 3.4, 3.2]}, "highest_power_factor_over_relaxation_time_1e10_W_per_m_K2_s": {"300 K": 16, "600 K": 22, "900 K": 25}, "doping_at_that_power_factor_per_cm3": {"300 K": 6e+20, "600 K": 8e+20, "900 K": 1e+21}, "seebeck_coefficient_at_that_power_factor_microvolt_per_K": {"300 K": -169, "600 K": -189, "900 K": -199}, "gap_of_these_bands_eV": 2.68}, "ground_state": {"method": "r²SCAN", "program": "dft", "energy_above_hull_meV_per_atom": 17, "magnetic_order": "none"}, "notes_on_the_results": {"notes": ["The bands are r²SCAN's, corrected by a fit to HSE06's own levels at 39 k-points. Near the edges the fit misses a point that is left out of it by about 2 meV, on average.", "The bands have a gap of 2.68 eV, against a gap of 2.06 eV in r²SCAN with spin–orbit coupling.", "Within 0.3 eV of their bottom, the conduction bands have minima at a point near k = (0.95, 0.26, −0.14) (4 valleys, with one spin), at a point near k = (1, 0.26, 0.15) (4 valleys, with one spin, 0.02 eV higher), at a point near k = (1, 0.14, 0) (2 valleys, with one spin, 0.27 eV higher) and at a point near k = (0.99, 0.15, 0) (2 valleys, with one spin, 0.29 eV higher). Here k is in the reciprocal axes of the conventional cell. Valleys with a barrier of under 15 meV between them count as one. Where the coupling parts the spins, a valley that is named for a point may lie beside it. Where two bands cross, the interpolation can make the crossing look like a valley.", "The sums count the calculated bands' states within 1.2 eV of the band edges, with BoltzTraP2's limit on the Fermi function's argument (fd._FD_XMAX) set to 60. For the second set, our script finds the mean squared velocity at each energy in bins of 0.005 meV, on up to eight randomly shifted k-meshes.", "BoltzTraP2 interpolated the bands from 1,151 k-points that symmetry leaves distinct, and misses further points near the edges by about 1 meV. The crystal's lattice planes lie up to 8.4 Å apart, so each k-point near a band edge was put on a line of 16 across the zone, at right angles to those planes. As a check, the sums were repeated with lines of half as many, and with a Fourier series that is smoother from one line to the next, each time with other random shifts. That changes the given tables of Seebeck coefficients and conductivities by 1% or less, with a coefficient's size taken as at least 86 μV/K and at most 500.", "The highest power factor is sought among the dopings of 10¹⁷ to 10²¹ per cm³ that give the coefficient the carriers' own sign, and leave the Fermi level within 0.5 eV of the gap. At 900 K it is still rising at one of those limits."]}, "run_times": {"this_property": ["r²SCAN+SOC single point with band energies, 15 runs (18 atoms, 36 k-points): from 17 s (bands at 9 k-points) to 4.6 min (bands at 94 k-points) on 16 vCPUs, summing to 29 min.", "Gaussian-process model of a hybrid's correction to the bands, 3 runs: 2 s each on 4 vCPUs (AMD EPYC), summing to 6 s.", "HSE06+SOC single point with band energies, 3 runs (18 atoms, 25 k-points, light settings): from 4.8 min to 5.0 min (both of those: bands at 9 k-points) on 16 vCPUs (AMD EPYC), summing to 15 min.", "BoltzTraP2, band interpolation and Boltzmann transport, 3 runs (18 atoms, 16 bands): from 18 s (579 irreducible k-points) to 20 s (1,151 irreducible k-points) on 4 vCPUs (Intel Xeon), summing to 58 s.", "BoltzTraP2, band interpolation and search for valleys (18 atoms, 16 bands, 218 irreducible k-points): 3 s on 4 vCPUs (Intel Xeon).", "Together these used 12 vCPU-hours."]}}